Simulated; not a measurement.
{"material": "amorphous Zr₃₆Hf₃₅La₂₉ oxide", "nominal_atomic_percent": {"Hf": 12.26, "La": 10.16, "O": 64.97, "Zr": 12.61}, "how_its_cells_were_made": "The learned potential PET-MAD-S 1.6 cooled 6 melts of about 98 atoms (starting temperature 4100 to 4500 K) at 91 to 99 K/ps, with its pressure corrected to DFT's, to 45% of their starting temperature, and then to 300 K in a few ps. VASP, in r²SCAN+rVV10 without spin, then relaxed each glass's atoms and volume at 0 K. Springs kept the hot anions from pairing. So fast a quench leaves more disorder than a real glass has, and the composition may really crystallise or unmix.", "cell": "Number 4 of 6. One cell's values scatter about the glass's.", "atoms_in_the_cell": {"Hf": 12, "La": 10, "O": 65, "Zr": 13}, "structure": {"method": "A learned potential's quench, last relaxed in r²SCAN+rVV10 by our DFT code.", "cubic_cell_side_angstrom": 11.002, "positions_angstrom": {"Hf": [[8.56, 10.89, 5.46], [1.1, 0.88, 5.06], [3.29, 10.22, 7.5], [9.75, 1.72, 2.25], [7.46, 3.05, 10.51], [7.03, 5.01, 7.0], [9.51, 5.85, 5.63], [3.62, 3.98, 0.81], [5.73, 6.73, 0.74], [10.58, 8.09, 10.72], [10.76, 9.26, 3.18], [7.5, 9.55, 2.15]], "La": [[5.34, 5.77, 4.26], [4.79, 10.46, 10.75], [6.32, 8.33, 7.34], [10.91, 9.3, 7.39], [9.93, 2.81, 7.71], [1.2, 4.32, 4.08], [2.69, 7.38, 1.87], [4.82, 10.47, 4.25], [8.85, 5.71, 2.07], [5.83, 1.61, 8.02]], "O": [[1.98, 5.38, 0.42], [0.5, 7.26, 9.0], [3.64, 4.18, 4.2], [6.58, 3.82, 8.72], [3.5, 0.85, 8.81], [6.09, 1.45, 10.61], [10.21, 6.05, 0.0], [9.02, 5.35, 7.75], [7.21, 4.41, 3.39], [2.17, 8.06, 7.3], [4.43, 6.44, 10.21], [4.46, 5.7, 1.87], [9.95, 8.11, 1.68], [8.31, 1.45, 9.23], [1.31, 8.02, 3.67], [1.56, 8.33, 0.12], [3.94, 2.0, 1.42], [5.62, 1.89, 3.87], [9.3, 3.83, 9.98], [0.11, 0.99, 1.0], [10.26, 3.71, 1.63], [8.5, 3.94, 5.89], [2.98, 1.24, 3.95], [2.18, 6.04, 5.6], [7.12, 9.89, 4.33], [0.72, 1.34, 8.46], [5.9, 10.82, 2.05], [6.74, 6.4, 8.61], [4.2, 8.9, 8.84], [9.22, 10.56, 2.39], [4.03, 7.79, 3.89], [4.64, 8.39, 0.95], [0.32, 2.11, 3.6], [10.69, 7.19, 6.45], [7.55, 6.53, 5.7], [7.44, 1.34, 6.29], [4.4, 0.67, 6.29], [2.53, 10.97, 0.6], [10.33, 10.09, 9.96], [10.27, 5.79, 3.84], [1.99, 3.44, 1.99], [0.02, 4.53, 6.19], [8.86, 8.0, 9.54], [3.78, 3.68, 9.85], [10.37, 0.76, 6.12], [1.88, 10.17, 5.93], [7.98, 2.22, 1.33], [4.39, 9.02, 6.15], [7.04, 7.52, 2.18], [9.94, 9.38, 4.92], [8.7, 1.46, 4.0], [8.53, 9.87, 7.34], [5.89, 3.63, 5.87], [1.79, 9.84, 8.93], [5.76, 3.7, 0.78], [2.8, 5.91, 8.4], [1.05, 10.73, 3.23], [5.16, 5.95, 6.77], [1.94, 2.43, 6.06], [6.33, 10.35, 8.68], [7.37, 5.54, 0.11], [1.63, 2.47, 10.59], [3.93, 3.38, 7.4], [0.82, 4.16, 8.72], [7.42, 9.75, 0.16]], "Zr": [[7.35, 2.82, 4.65], [1.05, 5.9, 7.39], [4.61, 5.16, 8.65], [1.05, 0.33, 10.23], [3.97, 2.64, 5.37], [2.37, 2.67, 8.57], [2.59, 7.75, 9.36], [8.22, 10.43, 9.44], [2.58, 7.95, 5.3], [8.62, 6.0, 9.57], [5.9, 1.93, 1.8], [0.41, 4.16, 11.0], [2.02, 1.36, 2.05]]}}, "density": {"method": "The volume that VASP's r²SCAN+rVV10 gave after the learned potential's quench.", "known_error": "It was 4% from the measured density (root mean square) in 45 oxide glasses and dense films.", "g_per_cm3": 7.18}, "thermal_conductivity": {"method": "Calculated by the harmonic theory of Allen and Feldman, in r²SCAN+rVV10 without spin, by our plane-wave PAW DFT code. That relaxed the cell's atoms again at its volume, to 0.003 eV/Å, and found its force constants by perturbation theory, at 500 eV and Γ. They were interpolated to 4×4×4 wavevectors, with the long-ranged forces of the Born charges. A mode's diffusivity sums its couplings to the others by the heat flux, and we gave that sum's delta function a Gaussian's standard deviation of 1 meV, which is four spacings of the lower half of the modes. The modes have Bose–Einstein statistics, and the structure is frozen at every temperature. Anharmonicity, the long free paths of sound waves, any electrons' heat and a film's interfaces are left out.", "known_error": "It usually reads low, and it failed its check on films. For about 55 bulk oxide glasses at room temperature, it gave a median 0.8 of the measured value, and 0.65 to 1.1 for eight in ten. About a quarter of those were measured as diffusivities, which we multiplied by our own heat capacities. For 19 oxide and nitride films the median was 0.8 too, but that range was 0.5 to 1.6, and it predicted the changes between one laboratory's films no better than assuming none. In–Zn and In–Ga–Zn oxides read 0.45 to 0.75, and no oxide of Hf or Zr could be checked. Other temperatures are nearly unchecked, and the cold values can be much lower still, as Si₃N₄'s was at 100 K.", "at_300_k_w_per_m_k": 0.868, "along_x_y_and_z_at_300_k_w_per_m_k": [0.925, 0.767, 0.91], "by_temperature_w_per_m_k": {"100 K": 0.43, "150 K": 0.599, "200 K": 0.722, "250 K": 0.808, "300 K": 0.868, "400 K": 0.94, "500 K": 0.979, "600 K": 1.0}}, "dielectric_response": {"method": "Perturbation theory in r²SCAN+rVV10 by our DFT code, on a shifted 2×2×2 mesh, with the ions' part from the harmonic modes at Γ. One soft mode can dominate that part in a cell.", "known_error": "These weren't themselves checked against measurements. In 356 oxide cells both constants were a median 2% above those of a method in VASP, whose static constant erred by about 25% against measured oxides. That one was 1.6 to 1.8 times too high for five of nine films with much La or Zr, and only 0.4 to 0.6 of the four highest measured constants, those of Nb₂O₅, SrTa₂O₆, LaLuO₃ and a bismuth borate.", "electronic_dielectric_constant": 4.52, "static_dielectric_constant": 27.3, "mean_born_charges_e": {"Hf": 4.96, "La": 4.28, "O": -2.58, "Zr": 5.03}}, "run_times": ["r²SCAN+rVV10 relaxation, perturbation theory with a field and Allen–Feldman sums in our DFT code (100 atoms): 913 s on 16 vCPUs (Intel Xeon)."]}